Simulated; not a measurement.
{"series": "Crystals of M2(C5H10N)2H4 (C5H10N is C1CC[N-]CC1)", "what_changes": "the metal M, or the crystal's form", "about": "These values are gathered from the members' own records, and the series may have further members that aren't given here. A pair of members is compared in the methods that have both. The methods disagree on it if two put it in opposite orders, each by more than any stated margin, and it's otherwise too close to tell if one is within that margin. Signs are counted likewise. A percentage is null where the mean size is within the margin. Agreement between methods doesn't show that they're right.", "quantities": [{"quantity": "the static energy of sublimation, in kJ/mol", "methods_and_checks": ["Plane-wave PAW DFT in VASP 6.6.1, at 520 eV, without spin–orbit coupling. rev-vdW-DF2 relaxed the crystal, with its cell and in its starting symmetry unless a mode at Γ proved clearly unstable, and the free molecule. r²SCAN-D4, r²SCAN+rVV10 and, in all but the dearest crystals, PBE0-D4 are single points on those structures. The compound is taken to stay this crystal and to evaporate whole: melting, other crystal forms, the loss of a ligand and decomposition weren't calculated, so a value doesn't show that it can be sublimed. In a check against measurements, rev-vdW-DF2 met our marks for enthalpies and temperatures, but missed our mark for changes between like compounds. They're mostly halides, carbonyls, cyclopentadienyls and β-diketonates, with no amide or alkoxide. Some vibrations, single points and gases' shapes were redone after its first scores. On 69 measured crystals the enthalpy's mean error was 13% in rev-vdW-DF2, 13% in r²SCAN-D4, 19% in r²SCAN+rVV10 and 11% in PBE0-D4, with biases of +8%, +3%, +17% and +3%. Part of that is the measurements', as two of one compound differ by 13% on average, in the 39 that have several. In rev-vdW-DF2 the change between 92 like pairs was off by 14 kJ/mol (81% of its mean size), with the right sign in 40 of the 53 changes of 10 kJ/mol or more. On 29, the kelvins at which a measured pressure is reached were off by 8%, 12%, 8% and 12%, in that order of methods, and the pressures by a mean 1.0, 1.6, 1.0 and 1.7 powers of ten. For the 16 metal-organics, hypothetical packings included, log10 of the calculated pressure over the measured one averaged +1.2, +1.9, +0.1 and +2.4, and 9 M(acac)3's entropies of sublimation were 12 to 20% too high, which r²SCAN+rVV10's high enthalpies offset. Hypothetical packings were off by 24% in 25 enthalpies and 15% in 6 temperatures, in rev-vdW-DF2. The worst temperature, ZrBr4's, was off by -44%."], "members": [{"member": "Al2(C5H10N)2H4 in P2_1/c, COD 7012289", "note": "Free Al2(C5H10N)2H4 has 1 mode under 15 cm⁻¹ in size. Unless it's only a group's turning, such a mode swings too far in the harmonic model, and each may overstate the pressure two to four times.", "rev-vdW-DF2": 109.3, "r²SCAN-D4": 95.6, "r²SCAN+rVV10": 107.7, "PBE0-D4": 96.4}, {"member": "Ga2(C5H10N)2H4 in P2_1/c, COD 7012290", "note": "Free Ga2(C5H10N)2H4 has 1 mode under 15 cm⁻¹ in size. Unless it's only a group's turning, such a mode swings too far in the harmonic model, and each may overstate the pressure two to four times.", "rev-vdW-DF2": 102.4, "r²SCAN-D4": 96.1, "r²SCAN+rVV10": 104.5, "PBE0-D4": 101.9}], "agreement": {"margin": 2.0, "all methods": {"on_each_member's_sign": {"agree": 2, "disagree": 0}, "on_each_pair's_order": {"agree": 0, "disagree": 1}}, "r²SCAN-D4 against rev-vdW-DF2": {"on_each_member's_sign": {"agree": 2, "disagree": 0}, "on_each_pair's_order": {"agree": 0, "disagree": 0, "too_close_to_tell": 1}, "mean_difference": -10.0, "mean_absolute_difference_as_percent_of_the_mean_size": 9.4, "mean_absolute_difference_in_changes_between_members_as_percent_of_their_mean_size": 107.2}, "r²SCAN+rVV10 against rev-vdW-DF2": {"on_each_member's_sign": {"agree": 2, "disagree": 0}, "on_each_pair's_order": {"agree": 1, "disagree": 0}, "mean_difference": 0.25, "mean_absolute_difference_as_percent_of_the_mean_size": 1.7, "mean_absolute_difference_in_changes_between_members_as_percent_of_their_mean_size": 53.6}, "PBE0-D4 against rev-vdW-DF2": {"on_each_member's_sign": {"agree": 2, "disagree": 0}, "on_each_pair's_order": {"agree": 0, "disagree": 1}, "mean_difference": -6.7, "mean_absolute_difference_as_percent_of_the_mean_size": 6.3, "mean_absolute_difference_in_changes_between_members_as_percent_of_their_mean_size": 179.7}}}, {"quantity": "the temperature at which the crystal's vapour pressure is 133 Pa, in K", "methods_and_checks": ["Plane-wave PAW DFT in VASP 6.6.1, at 520 eV, without spin–orbit coupling. rev-vdW-DF2 relaxed the crystal, with its cell and in its starting symmetry unless a mode at Γ proved clearly unstable, and the free molecule. r²SCAN-D4, r²SCAN+rVV10 and, in all but the dearest crystals, PBE0-D4 are single points on those structures. The compound is taken to stay this crystal and to evaporate whole: melting, other crystal forms, the loss of a ligand and decomposition weren't calculated, so a value doesn't show that it can be sublimed. Every method shares rev-vdW-DF2's harmonic vibrations. The crystal has no thermal expansion or disorder, which overstates the entropy of sublimation and the pressure. The gas is ideal, with one conformer and any mirror image. Above its melting point the real pressure is the liquid's, which is lower. In a check against measurements, rev-vdW-DF2 met our marks for enthalpies and temperatures, but missed our mark for changes between like compounds. They're mostly halides, carbonyls, cyclopentadienyls and β-diketonates, with no amide or alkoxide. Some vibrations, single points and gases' shapes were redone after its first scores. On 69 measured crystals the enthalpy's mean error was 13% in rev-vdW-DF2, 13% in r²SCAN-D4, 19% in r²SCAN+rVV10 and 11% in PBE0-D4, with biases of +8%, +3%, +17% and +3%. Part of that is the measurements', as two of one compound differ by 13% on average, in the 39 that have several. In rev-vdW-DF2 the change between 92 like pairs was off by 14 kJ/mol (81% of its mean size), with the right sign in 40 of the 53 changes of 10 kJ/mol or more. On 29, the kelvins at which a measured pressure is reached were off by 8%, 12%, 8% and 12%, in that order of methods, and the pressures by a mean 1.0, 1.6, 1.0 and 1.7 powers of ten. For the 16 metal-organics, hypothetical packings included, log10 of the calculated pressure over the measured one averaged +1.2, +1.9, +0.1 and +2.4, and 9 M(acac)3's entropies of sublimation were 12 to 20% too high, which r²SCAN+rVV10's high enthalpies offset. Hypothetical packings were off by 24% in 25 enthalpies and 15% in 6 temperatures, in rev-vdW-DF2. The worst temperature, ZrBr4's, was off by -44%."], "members": [{"member": "Al2(C5H10N)2H4 in P2_1/c, COD 7012289", "note": "Free Al2(C5H10N)2H4 has 1 mode under 15 cm⁻¹ in size. Unless it's only a group's turning, such a mode swings too far in the harmonic model, and each may overstate the pressure two to four times.", "rev-vdW-DF2": 392.0, "r²SCAN-D4": 341.0, "r²SCAN+rVV10": 386.0, "PBE0-D4": 344.0}, {"member": "Ga2(C5H10N)2H4 in P2_1/c, COD 7012290", "note": "Free Ga2(C5H10N)2H4 has 1 mode under 15 cm⁻¹ in size. Unless it's only a group's turning, such a mode swings too far in the harmonic model, and each may overstate the pressure two to four times.", "rev-vdW-DF2": 372.0, "r²SCAN-D4": 348.0, "r²SCAN+rVV10": 381.0, "PBE0-D4": 371.0}], "agreement": {"margin": 5.0, "all methods": {"on_each_member's_sign": {"agree": 2, "disagree": 0}, "on_each_pair's_order": {"agree": 0, "disagree": 1}}, "r²SCAN-D4 against rev-vdW-DF2": {"on_each_member's_sign": {"agree": 2, "disagree": 0}, "on_each_pair's_order": {"agree": 0, "disagree": 1}, "mean_difference": -37.5, "mean_absolute_difference_as_percent_of_the_mean_size": 9.8, "mean_absolute_difference_in_changes_between_members_as_percent_of_their_mean_size": 135.0}, "r²SCAN+rVV10 against rev-vdW-DF2": {"on_each_member's_sign": {"agree": 2, "disagree": 0}, "on_each_pair's_order": {"agree": 0, "disagree": 0, "too_close_to_tell": 1}, "mean_difference": 1.5, "mean_absolute_difference_as_percent_of_the_mean_size": 2.0, "mean_absolute_difference_in_changes_between_members_as_percent_of_their_mean_size": 75.0}, "PBE0-D4 against rev-vdW-DF2": {"on_each_member's_sign": {"agree": 2, "disagree": 0}, "on_each_pair's_order": {"agree": 0, "disagree": 1}, "mean_difference": -24.5, "mean_absolute_difference_as_percent_of_the_mean_size": 6.4, "mean_absolute_difference_in_changes_between_members_as_percent_of_their_mean_size": 235.0}}}]}